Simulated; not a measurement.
{"formula": "Bi2ScIrO8", "space_group": "Cmmm", "property": "Mössbauer parameters", "of": {"nucleus": "193Ir"}, "method": {"name": "r²SCAN", "program": "dft", "known_error": "These runs use the DFT code's usual PAW data, as the ground state did."}, "notes": ["The hyperfine field rests on the calculated magnetic order, leaves out its orbital and dipolar parts, which can be as large, and isn't given as a value. It has hardly been tested at this nucleus, and may be several times off.", "Spin–orbit coupling is left out, which can move the gradients at and beside Bi and Ir. In our tests it moved some heavy elements' by next to nothing, and Bi's in Bi₂Se₃ by over half.", "The gradients are those of the magnetic state, whose order, uneven filling of the orbitals or slight distortion can give a site a gradient or an asymmetry that the structure's symmetry forbids.", "The gradient at Ir depends on how its open d shell is filled, which spin–orbit coupling, left out here, can change. In our tests on four salts of Fe with nearly degenerate d orbitals, the splittings were mostly 1.6 to 3 times too large.", "The remaining notes are on the crystal's structure and ground state.", "Without a U, r²SCAN can turn an insulating oxide or halide with moments into a metal.", "The magnetic orders were compared without spin–orbit coupling, which is strong on Ir, and can change which is lowest.", "r²SCAN can give a metal moments that are too large, or that the real one lacks, and can choose the wrong order."], "caution": "The crystal's structure or ground state is in some doubt; see the notes after the results.", "values": {"sites": {"Ir": {"isomer_shift_mm_per_s": -0.42, "quadrupole_splitting_mm_per_s": 2.55, "Vzz_1e21_V_per_m2": 15.8, "asymmetry": 0.54, "Vzz_axis": "along b", "contact_hyperfine_field_T": null}}}, "structure": {"cell": {"a": 6.87, "b": 6.868, "c": 6.698}, "sites": [["Bi", "4k", 0, 0, 0.2505], ["Sc", "2b", 0.5, 0, 0], ["Ir", "2c", 0.5, 0, 0.5], ["O", "4g", 0.1959, 0, 0], ["O", "4h", 0.222, 0, 0.5], ["O", "8n", 0, 0.3198, 0.2624]], "relaxed_in": "r²SCAN", "starting_structure": "a calculated one from the Alexandria database"}, "ground_state": {"method": "r²SCAN", "program": "dft", "energy_above_hull_meV_per_atom": 102, "magnetic_order": "ferromagnetic", "kind_of_order_is_decided_in_this_method": false}, "notes_on_the_results": {"notes": ["The parameters are for atoms at rest. Velocities are for the γ ray of 73 keV. The splitting has the sign of eQVzz, for the ground level's tabulated quadrupole moment Q of +751 mb (Stone, IAEA, INDC(NDS)-0833, 2021).", "At Ir the calculation gives a contact hyperfine field of −33.3 T, counted as positive along the crystal's net spin moment.", "By Löwdin's projections in the DFT code, Ir's d orbitals hold 6.78 electrons, and dxy + dx²−y² − (dxz + dyz)/2 − dz² is −0.14, with z along the axis of Vzz. These counts move charge from anions to cations, so they compare only between sites with like neighbours, and to about 0.03 electron. A positive imbalance makes Vzz more positive, but uneven p orbitals, which aren't counted, often outweigh it.", "The isomer shift is against Ir metal, from the density at the nucleus by a straight line that is fitted to the measured shifts of 7 sites. So few sites make the known error itself unsure, and five of them are complex ions, which we calculated in salts of our own choice.", "The remaining notes are on the crystal's structure and ground state.", "The magnetic order is undecided, since the lowest states are too close to rank with confidence.", "Spin–orbit coupling takes the ground state's density of states at the Fermi level from 0.25 to 0.31 per eV per atom."]}, "run_times": {"this_property": ["r²SCAN single point with electric field gradients (12 atoms, 1,176 k-points, spin-polarised): 69 s on 16 vCPUs (Intel Xeon).", "r²SCAN single point with electric field gradients on a coarser k-mesh as a check (12 atoms, 576 k-points, spin-polarised): 2.2 min on 4 vCPUs (Intel Xeon).", "r²SCAN single point (12 atoms, 576 k-points, spin-polarised): 31 s on 16 vCPUs (AMD EPYC).", "Together these used 35 vCPU-minutes."]}}